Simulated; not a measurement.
{"formula": "Na2LiTiCl6", "space_group": "P1", "property": "refractive index and optical absorption", "method": {"name": "r²SCAN+U by independent particles, moved to HSE06's gap, without excitons, local fields, phonons or spin–orbit coupling", "program": "dft", "known_error": "We have no test on magnets, and in our tests on 54 other crystals with direct gaps over 1.2 eV, it missed the refractive index measured below the gap by 3% on average."}, "notes": ["In a magnet one shift for all transitions is crude, and those within an ion's own shell, which colour many such crystals, are missing.", "The onsets share the error of HSE06's gap. In our tests on 44 magnetic insulators of 3d metals, HSE06 missed the measured gap, mostly an edge of absorption, by 0.7 eV on average, and was usually too wide.", "Coordinates of k are in the reciprocal axes of the conventional cell.", "The remaining notes are on the crystal's structure and ground state.", "In our tests on five chlorides and bromides, the gap in r²SCAN with a U was up to 1.5 eV too narrow.", "r²SCAN+U can choose the wrong magnetic order, or give one to a crystal that really has none.", "A U can give moments to a compound with one d electron that really has none, as it does the metal SrVO₃, and VO₂, whose ions really pair.", "With a U, an order of the d orbitals can distort a crystal far more than it really does."], "caution": "Some of these results are doubtful; see the notes after them.", "values": {"refractive_index_at_long_wavelengths": 1.73, "electronic_permittivity": 3.01, "refractive_index_at_589_nm": 1.77, "refractive_index_at_589_nm_by_polarisation": {"at 58° from a": 1.76, "at 37° from c": 1.77, "at 32° from a": 1.78}, "birefringence_at_long_wavelengths": 0.02, "birefringence_at_589_nm": 0.025, "abbe_number": 24, "onset_of_direct_absorption_at_1_per_μm_eV": 2.88, "onset_above_band_gap_eV": 0.11, "onset_of_direct_absorption_at_10_per_μm_eV": 4.65, "direct_absorption_at_589_nm_per_μm": 0, "efficiency_of_an_ideal_solar_cell_0.5_μm_thick_by_direct_absorption_percent": 2.2}, "structure": {"cell": {"a": 6.665, "b": 6.669, "c": 6.976, "alpha": 61.63, "beta": 61.74, "gamma": 60.23}, "sites": [["Na", "1a", 0, 0, 0], ["Na", "1a", 0.494, 0.4877, 0.5257], ["Li", "1a", 0.2117, 0.2064, 0.3727], ["Ti", "1a", 0.6978, 0.6951, 0.9085], ["Cl", "1a", 0.0478, 0.822, 0.6763], ["Cl", "1a", 0.3412, 0.5715, 0.1624], ["Cl", "1a", 0.4469, 0.0485, 0.6754], ["Cl", "1a", 0.5708, 0.9232, 0.1641], ["Cl", "1a", 0.8286, 0.4488, 0.6753], ["Cl", "1a", 0.9264, 0.3367, 0.1665]], "relaxed_in": "r²SCAN+U (U = 1.4 eV on Ti)", "starting_structure": "a calculated one from the Alexandria database"}, "ground_state": {"method": "r²SCAN+U", "program": "dft", "energy_above_hull_meV_per_atom": 13, "magnetic_order": "ferromagnetic", "kind_of_order_is_decided_in_this_method": false}, "notes_on_the_results": {"notes": ["Every transition is moved up by 0.99 eV, which makes the least direct gap 2.78 eV, as in HSE06. That is also its band gap, to within 0.02 eV.", "The transition across r²SCAN+U's least direct gap, at the zone-boundary point k = (0.5, 0.5, 0.5), is forbidden or nearly so: its Kane energy 2|p|²/m is under 0.01 eV. No transition at that point up to 3.0 eV higher has a mean Kane energy of 1 eV.", "Some polarisation reaches 1 per μm at 2.84 eV, but from 3.04 to 3.93 eV none does, and only at 4.53 eV do they all. The first polarisation lies nearly perpendicular to the ac plane and the last at 46° from b, 40° apart. In between, the strongest absorption falls back to 0.00 per μm, at 3.26 eV.", "Up to 10 eV, the mean ε₂, smoothed by 0.1 eV, has peaks of 1.3 at 4.9 eV, 1.8 at 5.5 eV, 2.5 at 6.7 eV and 2.1 at 8.0 eV.", "Sunlight (AM1.5G) offers 3.4 mA/cm² above the band gap of 2.76 eV, of which a film 500 nm thick on a mirror, with no reflection at its front, absorbs 1.0. With only the radiative loss of a perfect absorber with that gap, a film's efficiency would be 2.2%.", "A weaker band lies below the main absorption, and the onset at 1 per μm may be either's.", "The remaining notes are on the crystal's structure and ground state.", "The crystal's structure is within 0.1 Å of space group R3.", "The crystal's relaxation began in space group R3 with 10 atoms in the primitive cell, and didn't keep that symmetry.", "The magnetic order is undecided, since the lowest states are too close to rank with confidence.", "The gap depends on the order: in r²SCAN+U and on the same k-points, another state, with opposed spins and no net moment, has a gap that is 0.08 eV wider."]}, "run_times": {"this_property": ["HSE06 single point with band energies (10 atoms, 36 k-points, bands at 7 k-points, spin-polarised): 55 s on 16 vCPUs (Intel Xeon).", "r²SCAN+U single point with independent-particle optics (10 atoms, 210 k-points, 105-point k-mesh for the optics, 86 bands, k·p interpolation between the k-points, spin-polarised): 62 s on 16 vCPUs (Intel Xeon).", "r²SCAN+U single point with independent-particle optics (10 atoms, 210 k-points, 1 k-point for the optics, 23 empty bands, spin-polarised): 62 s on 16 vCPUs (Intel Xeon).", "Together these used 48 vCPU-minutes."]}}